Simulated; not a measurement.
{"formula": "Zr5Co2Pt", "space_group": "I4/mcm", "property": "optical response and colour of a metal", "method": {"name": "r²SCAN", "program": "dft", "known_error": "In our tests on 21 metals, its reflectance near 633 nm missed the measured one by 4 percentage points in the median, but by 19 to 28 in copper, TiN and AuAl₂, and in an earlier test by 38 in VN."}, "notes": ["The spectrum is that of independent particles, without local fields or spin–orbit coupling. The free electrons' damping isn't calculated, but taken as 0.1 eV. The transitions between bands are smeared by 0.1 eV, and their lifetimes, which would smooth peaks and dips, are left out.", "A reflectance is a flat surface's at normal incidence, and the colour is that of its mirror reflection in daylight. They and ε are means over polarisations. The film is free-standing and has that mean ε, and the sunlight is AM1.5G. The sphere is far smaller than the wavelength, and a value for a range is a mean over photon energy.", "The lowest plasmon is taken as the first energy at which ε₁ rises through zero with an ε₂ under 2, or under 5 if that zero is sharp. The strongest peak of energy loss can lie far higher. Over 8 eV ε₁ often grazes zero, so the plasmon can be many eV wide, and another zero could have counted. Its energy hasn't been tested against measurement.", "The remaining notes are on the crystal's structure and ground state.", "r²SCAN puts the magnetic metals Cr, Fe and Co too low in energy beside many of their compounds, so one that has been made can seem unstable, most of all where that element is among its competing phases."], "structure": {"cell": {"a": 6.81, "c": 12.764}, "sites": [["Zr", "4c", 0, 0, 0], ["Zr", "16l", 0.163, 0.663, 0.1419], ["Co", "8h", 0.3678, 0.8678, 0], ["Pt", "4a", 0, 0, 0.25]], "relaxed_in": "r²SCAN", "starting_structure": "a calculated one from the Alexandria database"}, "values": {"unscreened_plasma_energy_of_free_electrons_eV": 2.54, "least_unscreened_plasma_energy_over_polarisations_eV": 2.0, "polarisation_of_plasmon_and_onset": "across c", "lowest_plasmon_eV": 16.39, "interband_onset_eV": null, "reflectance_percent": {"450 nm": 55, "550 nm": 57, "633 nm": 60, "650 nm": 61}, "permittivity_at_633_nm": {"ε1": -4.8, "ε2": 23}, "interband_ε2": {"0.5 eV": 112, "0.75 eV": 62, "1 eV": 49, "1.25 eV": 40, "1.5 eV": 31, "2 eV": 22, "3 eV": 16, "5 eV": 10}, "plasmonic_quality_−ε1/ε2_at_633_nm": 0.21, "colour_CIELAB": {"L*": 80, "a*": 1, "b*": 2, "C*": 2}, "sunlight_absorbed_by_an_opaque_piece_percent": 37, "daylight_through_a_10_nm_film_percent": 21, "width_of_hyperbolic_range_eV": 0.0, "absorption_of_a_small_sphere_in_water_um2_per_um3": {"400 to 700 nm": 14, "700 to 1350 nm": 4.1}, "mean_interband_ε2_from_800_to_2500_nm": 53}, "ground_state": {"method": "r²SCAN", "program": "dft", "energy_above_hull_meV_per_atom": 68, "magnetic_order": "none"}, "notes_on_the_results": {"notes": ["The free electrons' plasma energy is 2.54 eV (2.8 across c and 2.0 along c). The plasmon is given for light polarised across c, where the crystal conducts best. With the transitions between bands, the lowest plasmon lies at 16.39 eV, where that polarisation's ε₁ rises through zero and ε₂, with the free electrons' part, is 0.72.", "For light polarised across c, the ε₂ of the transitions between bands is already over 1 at 0.3 eV, the lowest energy that is looked at, so no onset is given. A clear window, in which it stays under 1 just above the plasmon, is looked for only where the plasmon lies under 5 eV.", "At 633 nm, depending on the polarisation, it reflects 62% across c and 55% along c, a contrast of 7 points.", "The absorption of a small sphere of it in water has no strong, clear peak between 0.5 and 5 eV, but rises to 54 μm² per μm³ by 5 eV. The sphere's plasmon needs ε₁ near −3.5 and a small ε₂.", "From 3.32 eV to 3.43 eV, ε₁ is negative for one polarisation and positive for another. But to count as hyperbolic it has to be larger in size than ε₂ in both, and no such range is 0.05 eV wide. Within that stretch it comes nearest at 3.36 eV, where ε is −3.6 + 13i across c and 0.22 + 14i along c."]}, "run_times": {"this_property": ["r²SCAN single point with independent-particle optics (16 atoms, 200 k-points, 100-point k-mesh for the optics, 281 bands, k·p interpolation between the k-points): 83 s on 4 vCPUs (AMD EPYC)."]}}